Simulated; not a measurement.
{"formula": "LaIr2SnSb", "space_group": "P4/nmm", "property": "Mössbauer parameters", "of": {"nucleus": "121Sb"}, "method": {"name": "r²SCAN", "program": "dft", "known_error": "In our tests its isomer shifts missed 16 measured ones by 0.5 mm/s on average, and its quadrupole couplings missed 83 measured ones of various elements, three of them Sb's, by 10% in the median."}, "notes": ["The parameters are for atoms at rest. Velocities are for the γ ray of 37.13 keV. The coupling is eQVzz, for the ground level's tabulated quadrupole moment Q of −543 mb (Stone, IAEA, INDC(NDS)-0833, 2021).", "The isomer shift is against InSb, from the density at the nucleus by a straight line that is fitted to the measured shifts of 16 sites. In our tests that line put InSb itself at +0.47 mm/s, and not at zero. How well it ranks similar crystals hasn't been tested.", "Spin–orbit coupling is left out, which can move the gradients at and beside Ir, Sn and Sb. In our tests it moved some heavy elements' by next to nothing, and Bi's in Bi₂Se₃ by over half."], "values": {"sites": {"Sb": {"isomer_shift_mm_per_s": 2.12, "quadrupole_coupling_mm_per_s": 4.99, "Vzz_1e21_V_per_m2": -11.4, "asymmetry": 0, "Vzz_axis": "along c"}}}, "structure": {"origin_choice": 2, "cell": {"a": 4.573, "c": 10.514}, "sites": [["La", "2c", 0.25, 0.25, 0.2498], ["Ir", "2a", 0.75, 0.25, 0], ["Ir", "2c", 0.25, 0.25, 0.6199], ["Sn", "2c", 0.25, 0.25, 0.8689], ["Sb", "2b", 0.75, 0.25, 0.5]], "relaxed_in": "r²SCAN", "starting_structure": "a calculated one from the Open Quantum Materials Database"}, "ground_state": {"method": "r²SCAN", "program": "dft", "energy_above_hull_meV_per_atom": 27, "magnetic_order": "none"}, "notes_on_the_results": {"notes": ["By Löwdin's projections, Sb's valence shell holds 1.52 s and 3.34 p electrons, of which the p orbital along the axis of Vzz holds 1.22 electrons, and the two across it 1.06 each on average. These counts move charge from anions to cations, so they compare only between sites with like neighbours, and to about 0.03 electron. In our tests an imbalance of under 0.2 electron followed the gradient poorly. In a few test crystals an s electron was worth about −19 mm/s of shift, and a p electron +1.", "The remaining notes are on the crystal's structure and ground state.", "The crystal lies 27 meV per atom above another structure of this formula, one built by analogy with a form of LaRh₂SnSb, in space group P4/nmm too but with its atoms arranged differently."]}, "run_times": {"this_property": ["r²SCAN single point with electric field gradients (10 atoms, 1,800 k-points): 17 s on 16 vCPUs (AMD EPYC).", "r²SCAN single point with electric field gradients (10 atoms, 800 k-points): 25 s on 4 vCPUs (AMD EPYC).", "r²SCAN single point (10 atoms, 384 k-points): 36 s on 4 vCPUs (AMD EPYC).", "Together these used 8.6 vCPU-minutes."]}}